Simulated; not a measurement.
{"formula": "Cu2MnSnSe2S2", "space_group": "C2", "property": "altermagnetism and spin splitting", "method": {"name": "r²SCAN", "program": "dft", "known_error": "Its classing of a given order agreed with a second analysis for all 137 antiferromagnets in our tests, so it is as sure as the calculated order and structure."}, "notes": ["The values leave out spin–orbit coupling.", "The remaining notes are on the crystal's structure and ground state.", "r²SCAN can choose the wrong magnetic order, or give one to a crystal that really has none."], "caution": "The crystal's structure or ground state is in some doubt; see the notes after the results.", "structure": {"cell": {"a": 12.428, "b": 5.614, "c": 5.63, "beta": 116.69}, "sites": [["Cu", "4c", 0.2503, 0, 0.2788], ["Mn", "2a", 0, 0.4815, 0], ["Sn", "2b", 0, 0.0066, 0.5], ["Se", "4c", 0.138, 0.746, 0.8919], ["S", "4c", 0.1333, 0.2512, 0.3821]], "relaxed_in": "r²SCAN", "starting_structure": "a calculated one from the Open Quantum Materials Database"}, "values": {"is_altermagnet": false, "largest_spin_moment_within_a_sphere_μB": 4.17}, "ground_state": {"method": "r²SCAN", "program": "dft", "energy_above_hull_meV_per_atom": 25, "magnetic_order": "antiferromagnetic"}, "notes_on_the_results": {"notes": ["In the calculated order, spins are parallel out to 5.61 Å, and opposed in all of the Mn–Mn pairs at 5.63 Å and in none at 6.82 Å. The real crystal's pattern can be another.", "It isn't an altermagnet, since a translation takes one spin's atoms to the other's, which makes the two spins' bands the same at every k-point. None of the orders that were searched is one.", "The remaining notes are on the crystal's structure and ground state.", "Without a U, the gap in r²SCAN of a compound with moments on an open d shell can be several times too narrow."]}}